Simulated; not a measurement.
{"film": "amorphous Ga–Zn oxide (Ga:Zn = 1:1)", "defect": "one added H", "series": "Added H atoms in amorphous Ga–Zn oxide (Ga:Zn = 1:1), from site to site", "method": "Plane-wave PAW DFT in our DFT code, at the one k-point (¼, ¼, ¼) and at the film's own fixed lattice. r²SCAN found the structures, with the middle of a smooth cutoff at 330 eV in the searches and then at 540 eV. HSE06, DD-PBE0 and HISS are single points at those structures, at 510 eV. DD-PBE0 has 1/ε∞ = 0.306 of exact exchange, by the film's calculated ε∞, and HISS is a double range-separated hybrid. An even number of electrons was relaxed without spin, and then tested for a lower magnetic state in r²SCAN, but in the hybrids only at saddles with a narrow gap. \"HSE06, relaxed\" is no single point, but has each structure converged again in HSE06. At each charge DFT relaxed starting structures about the site, and for a full shell that stayed there a learned potential proposed more. The lowest form at the site was taken, which needn't be the lowest in the cell. Where hops were searched, it then settled, step by step, into any lower minimum that it reaches with its electrons kept, either over less than 0.2 eV or, if that minimum is no hop away, by a way no higher than its lowest hop. Values are for the settled form unless they say otherwise. H was searched throughout one sphere, of radius 3.5 Å about an O, so its forms lie at different places. At +1 it's a hydroxyl. At −1 it was searched as H⁻ on metal, and separately as a hydroxyl beside two electrons that metals trap within 4.2 Å of the H, and a level takes the lower of those in each method unless it says otherwise. That second search mostly began by drawing two metals together as the O between them made way. It had no learned potential, hops or settling, so how fast its form arises is unknown, and charge 0 wasn't started from it. A hop moves an O or H by over 1.5 Å to another site, or changes what an H is bonded to. It keeps any trapped electrons at every minimum and saddle on its way, and in r²SCAN has a barrier back of at least 0.15 eV. Its barrier is r²SCAN's highest saddle over the start, with no zero-point energy or correction for images. Where it has several, those within 0.1 eV of that one were tested too, and some lower ones, as where its prefactor is large. Its rate adds the waiting time over any of them that lengthens the wait by a quarter or more in some method. An untested one may still be the slowest. A rate is along that one way, and counts no time in any minimum but the start. A hop's end may fall further. A single hop may be undone, so these aren't the activation energies of diffusion. Climbing-image nudged elastic bands (NEBs) ran towards the likeliest neighbouring minima. A saddle was sought at each hump, and any that converged was relaxed down both sides, until saddles, or NEBs with no hump, joined the two ends, or a few rounds had run. The lowest hops found are given, with each sort of end in turn. Rates are from harmonic transition-state theory with quantum modes and no thermal expansion, times Skodje and Truhlar's tunnelling factor for a parabolic barrier. A prefactor is one saddle's rate divided by exp(−barrier/kT), so it includes the zero-point energy, which the barrier leaves out. Every method's rate has r²SCAN's prefactor, in which any other mode within 15 cm⁻¹ of zero counts as 15. The modes are the whole cell's, at the lower cutoff. Structures and charges are r²SCAN's. In, Ga and Zn count as bonded to O within 2.65, 2.35 and 2.5 Å, and to H within 2.45, 2.2 and 2.25. A bond to O is broken or made if it passes that by 0.15 Å on both sides. Coordinates are in Å from the O, the vacant site, the H or the middle of two H.", "film's_making": "The film is modelled by 8 cubic, periodic and stoichiometric cells of 162 atoms, with no surface and no hydrogen of their own. A learned potential cooled each from a melt, at 10 K/ps from 1,900 to 700 K, at no pressure. r²SCAN relaxed the cells to zero pressure, though a cube keeps a shear stress of about 1 GPa, and aged them: it put a vacancy (neutral, and +2) or a proton at each O, or a hydride beside each metal atom, relaxed, undid that and relaxed again, and kept any form that was over 0.04 eV lower with no O–O or metal–metal bond. A wider search can still find lower ones. A sputtered or ALD film isn't made so, and its structure may differ.", "known_errors": "At 34 sites r²SCAN's search was repeated with twice the effort and another seed. Of their 50 lowest barriers, 37 stayed within 0.05 eV. The rest moved by a median of 24%, and three several-fold, mostly as the defect began in another form. At the full cutoff and with opposite finite differences, 12 hops' r²SCAN prefactors moved by 0.08 of a decade (root mean square; 20%), but the harmonic approximation itself wasn't tested. Converged again in cells eight times as large, in r²SCAN at the lower cutoff, 61 barriers moved by 0.10 eV (root mean square; 12% of their mean), and most where the defect rearranges the film widely. Nine more had saddles whose filled level lay over r²SCAN's conduction edge or within 0.3 eV of it, and at least four of those ionised. Even with their electrons kept at the defect, the nine fell by 25% on average (17% in HSE06 at those structures), and two by over 75%. At the same structures, 31 r²SCAN barriers differed in VASP by 0.05 eV (root mean square; 6%). Against the RPA at the same structures, 36 barriers of defects with H were on average 12% lower in r²SCAN, and 7 to 8% in HSE06 and DD-PBE0, while HISS's scattered by 12%. For 24 of bare vacancies, the root mean square difference was 5% in HSE06 and DD-PBE0, 10% in r²SCAN and 14% in HISS. ", "lab_check": "We found no measurement of single hops in a film, or of H⁻'s, so only H⁺'s long-range diffusion was tested. For H⁺ in crystalline In₂O₃, HSE06's diffusivity at 450 °C was 6 times the measured one, within our bar of 30 times, but its activation energy was 44% (0.21 eV) too high, which misses our bar of 25%. In amorphous InGaZnO₄, HSE06's diffusivity (a geometric mean of eight cells) was off from four measured ones by a factor of 12 (from the logarithms' root mean square), within the bar of 30, being about 12 times too low at 100 °C and 19 times too high at 400. Its activation energy was 54% (0.44 eV) over the slope through those four, which misses the bar of 25%, and the other methods' were 46 to 68% over. The search was widened after the first comparison, in which HSE06 had a factor of 14 and 61%. The four are from one study, by way of a later paper's figure, of films rich in H whose ratio we took to be 1:1:1, and don't lie on one line: deuterium's slope up to 200 °C is 0.89 eV, and H's from 300 °C is 1.29. In crystalline ZnO, where we set no bar as measured slopes disagree, HSE06's diffusivity at 300 °C was about 85 times two measured ones, which traps may lower. Models of films' anneals and transistors' drift that were built on like calculations have missed their tests against measurements.", "cell": {"atoms": "Ga36 Zn36 O90", "side_Å": 12.7, "film's_density_g/cm³": 5.17}, "site": "cell 5, site 79, an O that was chosen at random, apart from its cell's others", "charges": [{"charge": "+1", "start": {"hydrogen_is": "a hydroxyl", "hydrogen": [{"nearest_O_Å": 0.978, "next_O_Å": 2.1, "between_those_O_Å": 3.05, "nearest_O's_metals": "Zn at 2.05 Å (4 O), Ga at 2.08 Å (5 O), Zn at 2.15 Å (4 O)", "Bader_charge_e": 0.59}]}, "search": "18 relaxations at neighbouring places, 24 NEBs and 23 saddles", "hops": [{"hop": "the proton moves to another O", "saddles_on_the_way": 1, "H_moves_Å": [1.4], "film's_change": {"furthest_move": "O by 0.50 Å", "bonds_made": "1 Zn–O"}, "saddle": {"its_unstable_mode_moves_most": "H", "hydrogen": [{"nearest_O_Å": 1.184, "next_O_Å": 1.34, "between_those_O_Å": 2.51, "nearest_O's_metals": "Ga at 1.98 Å (5 O), Ga at 2.00 Å (4 O), Zn at 2.11 Å (4 O)", "Bader_charge_e": 0.61}], "atoms_within_3.5_Å_of_the_moving_H_xyz": "H 0.00 0.00 0.00; O 0.82 0.46 0.71; O -0.76 -0.69 -0.87; Ga 2.14 -0.89 0.13; Ga -0.75 -2.28 0.18; Zn 0.81 2.47 0.05; O 1.95 -0.49 -1.69; O -1.38 -1.52 1.72; O -2.29 1.17 0.77; Zn -2.50 0.35 -0.97; Zn 0.31 -1.06 -2.52; O 1.11 -2.55 -0.06; Ga 1.04 0.16 2.68; Ga -1.96 0.15 2.23; O 1.04 2.29 -1.87; O 1.97 -1.40 2.28; O -0.56 0.74 3.30", "imaginary_wavenumber_cm⁻¹": 945}, "end": {"hydrogen_is": "a hydroxyl", "hydrogen": [{"nearest_O_Å": 0.976, "next_O_Å": 2.14, "between_those_O_Å": 3.01, "nearest_O's_metals": "Ga at 2.02 Å (5 O), Ga at 2.08 Å (5 O), Zn at 2.20 Å (4 O)", "Bader_charge_e": 0.59}]}, "end_over_the_start_eV": {"r²SCAN": 0.3, "HSE06": 0.31, "DD-PBE0": 0.31, "HISS": 0.33, "HSE06, relaxed": 0.3}, "barrier_eV": {"r²SCAN": 0.58, "HSE06": 0.6, "DD-PBE0": 0.65, "HISS": 0.72, "HSE06, relaxed": 0.61}, "barrier's_range_across_methods": {"eV": 0.14, "percent_of_their_mean": 23}, "zero-point_change_eV": -0.14, "rates": {"100 °C": {"prefactor_THz": 320.0, "log10_of_the_rate_per_second": {"r²SCAN": 6.7, "HSE06": 6.3, "DD-PBE0": 5.8, "HISS": 4.8, "HSE06, relaxed": 6.3}, "range_in_decades": 1.9, "H's_rate_over_D's": 4.9}, "250 °C": {"prefactor_THz": 76.0, "log10_of_the_rate_per_second": {"r²SCAN": 8.3, "HSE06": 8.1, "DD-PBE0": 7.6, "HISS": 6.9, "HSE06, relaxed": 8.0}, "range_in_decades": 1.4, "H's_rate_over_D's": 3.1}, "400 °C": {"prefactor_THz": 37.0, "log10_of_the_rate_per_second": {"r²SCAN": 9.3, "HSE06": 9.0, "DD-PBE0": 8.7, "HISS": 8.2, "HSE06, relaxed": 9.0}, "range_in_decades": 1.1, "H's_rate_over_D's": 2.4}}}, {"hop": "the proton moves to another O", "saddles_on_the_way": 1, "H_moves_Å": [1.38], "film's_change": {"furthest_move": "Ga by 0.40 Å"}, "saddle": {"its_unstable_mode_moves_most": "H", "hydrogen": [{"nearest_O_Å": 1.173, "next_O_Å": 1.31, "between_those_O_Å": 2.4, "nearest_O's_metals": "Ga at 1.86 Å (4 O), Ga at 2.00 Å (5 O), Zn at 2.11 Å (4 O)", "Bader_charge_e": 0.61}], "atoms_within_3.5_Å_of_the_moving_H_xyz": "H 0.00 0.00 0.00; O 1.13 -0.04 -0.32; O -1.21 -0.50 -0.01; Zn -0.17 -1.00 -1.68; Ga 1.67 -0.55 1.53; O 0.71 0.94 2.16; Ga -1.18 -1.89 1.28; O 0.68 -2.21 1.19; Ga 1.83 1.47 -1.15; O 0.57 2.69 -0.59; Zn -2.87 0.67 0.20; Zn 0.40 2.73 1.38; O -0.95 -0.10 -3.10; O 0.62 -2.74 -1.85; Ga 1.45 -3.18 -0.22", "imaginary_wavenumber_cm⁻¹": 888}, "end": {"hydrogen_is": "a hydroxyl", "hydrogen": [{"nearest_O_Å": 0.984, "next_O_Å": 2.05, "between_those_O_Å": 2.7, "nearest_O's_metals": "Ga at 1.89 Å (4 O), Ga at 2.09 Å (5 O), Zn at 2.13 Å (4 O)", "Bader_charge_e": 0.61}]}, "end_over_the_start_eV": {"r²SCAN": 0.58, "HSE06": 0.6, "DD-PBE0": 0.6, "HISS": 0.61, "HSE06, relaxed": 0.6}, "barrier_eV": {"r²SCAN": 0.75, "HSE06": 0.77, "DD-PBE0": 0.8, "HISS": 0.85, "HSE06, relaxed": 0.77}, "barrier's_range_across_methods": {"eV": 0.1, "percent_of_their_mean": 13}, "zero-point_change_eV": -0.11, "rates": {"100 °C": {"prefactor_THz": 120.0, "log10_of_the_rate_per_second": {"r²SCAN": 4.0, "HSE06": 3.6, "DD-PBE0": 3.3, "HISS": 2.6, "HSE06, relaxed": 3.6}, "range_in_decades": 1.4, "H's_rate_over_D's": 3.8}, "250 °C": {"prefactor_THz": 40.0, "log10_of_the_rate_per_second": {"r²SCAN": 6.4, "HSE06": 6.2, "DD-PBE0": 5.9, "HISS": 5.4, "HSE06, relaxed": 6.2}, "range_in_decades": 1.0, "H's_rate_over_D's": 2.7}, "400 °C": {"prefactor_THz": 22.0, "log10_of_the_rate_per_second": {"r²SCAN": 7.8, "HSE06": 7.6, "DD-PBE0": 7.4, "HISS": 7.0, "HSE06, relaxed": 7.6}, "range_in_decades": 0.8, "H's_rate_over_D's": 2.2}}}, {"hop": "the proton moves to another O", "saddles_on_the_way": 1, "H_moves_Å": [3.79], "film's_change": {"furthest_move": "O by 0.69 Å", "move_over_0.5_Å": "1 O"}, "saddle": {"its_unstable_mode_moves_most": "H", "hydrogen": [{"nearest_O_Å": 1.16, "next_O_Å": 1.25, "between_those_O_Å": 2.41, "nearest_O's_metals": "Ga at 1.94 Å (4 O), Zn at 2.01 Å (4 O), Zn at 2.04 Å (4 O)", "Bader_charge_e": 0.6}], "atoms_within_3.5_Å_of_the_moving_H_xyz": "H 0.00 0.00 0.00; O 1.14 0.21 0.08; O -1.24 -0.15 -0.04; Zn 0.07 1.93 0.25; Ga -0.79 -1.84 -0.60; Ga 1.53 -1.14 1.43; O 0.36 -2.47 0.72; O -0.01 -1.67 -2.31; Zn 2.60 0.07 -1.30; O 0.90 -0.33 2.92; Zn -3.06 0.04 0.61; O 0.18 2.43 2.05; O -1.01 2.98 -0.85; O -1.73 0.51 -2.88; Zn 0.07 0.06 -3.43; Ga -2.12 2.01 -1.90; O 1.82 0.75 -2.89", "imaginary_wavenumber_cm⁻¹": 520}, "end": {"hydrogen_is": "a hydroxyl", "hydrogen": [{"nearest_O_Å": 0.977, "next_O_Å": 2.31, "between_those_O_Å": 3.24, "nearest_O's_metals": "Ga at 1.93 Å (5 O), Zn at 2.02 Å (4 O), Zn at 2.19 Å (4 O)", "Bader_charge_e": 0.6}]}, "end_over_the_start_eV": {"r²SCAN": -0.09, "HSE06": -0.09, "DD-PBE0": -0.11, "HISS": -0.13, "HSE06, relaxed": -0.09}, "barrier_eV": {"r²SCAN": 0.84, "HSE06": 0.82, "DD-PBE0": 0.83, "HISS": 0.84, "HSE06, relaxed": 0.82}, "barrier's_range_across_methods": {"eV": 0.03, "percent_of_their_mean": 3}, "zero-point_change_eV": -0.11, "rates": {"100 °C": {"prefactor_THz": 110.0, "log10_of_the_rate_per_second": {"r²SCAN": 2.7, "HSE06": 3.0, "DD-PBE0": 2.9, "HISS": 2.7, "HSE06, relaxed": 3.0}, "range_in_decades": 0.3, "H's_rate_over_D's": 3.7}, "250 °C": {"prefactor_THz": 43.0, "log10_of_the_rate_per_second": {"r²SCAN": 5.5, "HSE06": 5.7, "DD-PBE0": 5.6, "HISS": 5.5, "HSE06, relaxed": 5.7}, "range_in_decades": 0.2, "H's_rate_over_D's": 2.6}, "400 °C": {"prefactor_THz": 25.0, "log10_of_the_rate_per_second": {"r²SCAN": 7.1, "HSE06": 7.3, "DD-PBE0": 7.2, "HISS": 7.1, "HSE06, relaxed": 7.3}, "range_in_decades": 0.2, "H's_rate_over_D's": 2.1}}}]}, {"charge": "−1", "start": {"hydrogen_is": "H on metal", "hydrogen": [{"nearest_O_Å": 2.52, "its_metals": "Zn at 1.62 Å (3 O), Zn at 1.69 Å (3 O)", "Bader_charge_e": -0.4}]}, "search": "22 relaxations at neighbouring places, 19 NEBs and 21 saddles", "ionising": "It can give electrons to the conduction band, as it becomes a hydroxyl. In r²SCAN the lowest such way found has its top 1.41 eV over the start. That is only an upper bound, and has no rate, since the band lies well over its true edge at this k-point.", "hops": [{"hop": "H moves among the metals", "saddles_on_the_way": 2, "H_moves_Å": [4.6], "film's_change": {"furthest_move": "Zn by 1.47 Å", "move_over_0.5_Å": "3 Zn and 3 O", "bonds_broken": "3 Zn–O", "bonds_made": "2 Ga–O and 4 Zn–O"}, "saddle": {"its_unstable_mode_moves_most": "H", "hydrogen": [{"nearest_O_Å": 2.364, "its_metals": "Ga at 1.59 Å (4 O)", "Bader_charge_e": -0.4}], "atoms_within_3.5_Å_of_the_moving_H_xyz": "H 0.00 0.00 0.00; Ga 1.01 0.85 -0.89; O 0.39 2.30 0.41; O 1.49 -1.03 -1.59; Zn 2.08 -1.62 0.14; Ga -1.45 2.32 0.53; O -2.11 -1.85 0.44; O 0.81 -2.34 1.48; Zn -0.11 -1.87 -2.23; O -2.74 1.00 0.00; O 0.36 1.50 -2.57; O -2.03 0.29 2.44; Ga -0.99 -2.68 1.63; Ga -3.07 -0.47 1.14; O 2.77 1.59 -0.98", "imaginary_wavenumber_cm⁻¹": 87}, "end": {"hydrogen_is": "H on metal", "hydrogen": [{"nearest_O_Å": 2.399, "its_metals": "Zn at 1.63 Å (3 O), Zn at 1.78 Å (4 O)", "Bader_charge_e": -0.43}]}, "end_over_the_start_eV": {"r²SCAN": 0.09, "HSE06": 0.13, "DD-PBE0": 0.12, "HISS": 0.22, "HSE06, relaxed": 0.13}, "barrier_eV": {"r²SCAN": 0.94, "HSE06": 0.97, "DD-PBE0": 0.94, "HISS": 1.03, "HSE06, relaxed": 0.97}, "barrier's_range_across_methods": {"eV": 0.09, "percent_of_their_mean": 9}, "zero-point_change_eV": -0.02, "rates": {"100 °C": {"prefactor_THz": 9.9, "log10_of_the_rate_per_second": {"r²SCAN": 0.3, "HSE06": -0.1, "DD-PBE0": 0.2, "HISS": -0.9, "HSE06, relaxed": -0.1}, "range_in_decades": 1.2, "H's_rate_over_D's": 1.1}, "250 °C": {"prefactor_THz": 9.3, "log10_of_the_rate_per_second": {"r²SCAN": 3.9, "HSE06": 3.6, "DD-PBE0": 3.9, "HISS": 3.0, "HSE06, relaxed": 3.6}, "range_in_decades": 0.9, "H's_rate_over_D's": 1.1}, "400 °C": {"prefactor_THz": 9.0, "log10_of_the_rate_per_second": {"r²SCAN": 5.9, "HSE06": 5.7, "DD-PBE0": 5.9, "HISS": 5.2, "HSE06, relaxed": 5.7}, "range_in_decades": 0.7, "H's_rate_over_D's": 1.1}}}, {"hop": "H moves among the metals", "saddles_on_the_way": 4, "H_moves_Å": [3.16], "film's_change": {"furthest_move": "Zn by 1.66 Å", "move_over_0.5_Å": "2 Zn and 4 O", "bonds_broken": "2 Zn–O", "bonds_made": "1 Ga–O and 4 Zn–O"}, "saddle": {"its_unstable_mode_moves_most": "H", "hydrogen": [{"nearest_O_Å": 2.35, "its_metals": "Ga at 1.58 Å (4 O)", "Bader_charge_e": -0.39}], "atoms_within_3.5_Å_of_the_moving_H_xyz": "H 0.00 0.00 0.00; Ga -0.66 1.32 -0.55; O 1.31 1.66 -1.02; O -1.83 -0.56 1.46; O -2.33 0.29 -1.12; O -1.37 2.34 0.86; Ga -2.60 -1.19 -0.08; O -1.49 -2.51 -0.74; Zn 1.34 1.00 2.56; Ga 1.94 0.53 -2.32; O 1.69 -1.29 -2.37; O 0.61 -0.75 3.17; Ga -1.07 -1.36 2.83; O 1.46 -2.99 0.25; Zn -2.65 1.18 1.72; O -1.20 2.45 -2.04; Ga -0.33 -3.38 0.37", "imaginary_wavenumber_cm⁻¹": 76}, "end": {"hydrogen_is": "H on metal", "hydrogen": [{"nearest_O_Å": 2.341, "its_metals": "Ga at 1.69 Å (4 O), Ga at 2.07 Å (4 O)", "Bader_charge_e": -0.49}]}, "end_over_the_start_eV": {"r²SCAN": 0.7, "HSE06": 0.71, "DD-PBE0": 0.7, "HISS": 0.82, "HSE06, relaxed": 0.71}, "barrier_eV": {"r²SCAN": 0.99, "HSE06": 0.96, "DD-PBE0": 0.9, "HISS": 0.87, "HSE06, relaxed": 0.97}, "barrier's_range_across_methods": {"eV": 0.12, "percent_of_their_mean": 13}, "zero-point_change_eV": 0.02, "rates": {"100 °C": {"prefactor_THz": 4.2, "log10_of_the_rate_per_second": {"r²SCAN": -0.8, "HSE06": -0.4, "DD-PBE0": 0.5, "HISS": 0.9, "HSE06, relaxed": -0.4}, "range_in_decades": 1.7, "H's_rate_over_D's": 1.0}, "250 °C": {"prefactor_THz": 5.2, "log10_of_the_rate_per_second": {"r²SCAN": 3.2, "HSE06": 3.4, "DD-PBE0": 4.1, "HISS": 4.4, "HSE06, relaxed": 3.4}, "range_in_decades": 1.2, "H's_rate_over_D's": 1.0}, "400 °C": {"prefactor_THz": 5.7, "log10_of_the_rate_per_second": {"r²SCAN": 5.3, "HSE06": 5.5, "DD-PBE0": 6.0, "HISS": 6.3, "HSE06, relaxed": 5.5}, "range_in_decades": 0.9, "H's_rate_over_D's": 1.0}}, "notes": ["In HISS there is little or no barrier back, so the end wouldn't last."]}]}], "note_on_the_runs": "A run of rough relaxations has up to four, with the time of all and the steps of the longest.", "run_times": ["rough r²SCAN relaxations of a search, in our DFT code, 11 runs (163 atoms): 210 to 1,736 s each on 4 vCPUs (AMD EPYC, Intel Xeon).", "rough r²SCAN bands, with their saddles and descents, in our DFT code, 43 runs (163 atoms): 154 to 5,619 s each on 4 vCPUs (AMD EPYC, Intel Xeon).", "r²SCAN saddle search and single point, in our DFT code, 6 runs (163 atoms): 195 to 806 s each on 8 vCPUs (AMD EPYC, Intel Xeon).", "single points in HSE06, DD-PBE0, HISS, with the search for lower states, in our DFT code, 10 runs (163 atoms): 39 to 54 s each on one H100.", "HSE06 saddle search and single point, in our DFT code, 5 runs (163 atoms): 24 to 32 s each on one H100.", "r²SCAN relaxation and single point, in our DFT code, 5 runs (163 atoms): 154 to 441 s each on 8 vCPUs (AMD EPYC, Intel Xeon).", "HSE06 relaxation and single point, in our DFT code, 5 runs (163 atoms): 24 to 32 s each on one H100.", "the whole cell's rough r²SCAN force constants, by finite differences, in our DFT code, 8 runs (163 atoms): 161 to 206 s each on one H100.", "single points in r²SCAN, HSE06, DD-PBE0, HISS, with the search for lower states, in our DFT code, 2 runs (163 atoms): 43 to 47 s each on one H100."]}